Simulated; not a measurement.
{"formula": "Nb5Se4", "space_group": "I4/m", "property": "dilute substitutional solute", "of": {"solute": "Mn"}, "method": {"name": "r²SCAN supercell, relaxed in a fixed cell and corrected for its strain", "program": "dft", "known_error": "In pure non-magnetic metals, plain r²SCAN missed 22 measured heats of solution by 0.13 eV on average and up to 0.5, 32 changes of volume by 0.6 Å³ and up to 3.8, with transition metals' the worst, and 18 bindings with a vacancy by 0.07 eV and up to 0.2, and all three heats at saturation were 0.3 to 0.7 eV too high; no compound was checked."}, "notes": ["One atom of Mn took the place of one of Nb or Se in a supercell of 54 atoms that repeats every 9.9 Å, and the atoms were relaxed in the fixed cell. Each of three unlike sites was calculated.", "An element's sites are numbered in the order in which the structure lists them."], "values": {"replaces": "Nb", "site": ["Nb", "8h", 0.3048, 0.3737, 0], "heat_of_solution_from_its_element_eV": 0.36, "chemical_potential_of_the_replaced_atom_for_that_heat_from_its_element_eV": -0.05, "heat_of_solution_at_saturation_eV": 0.48, "change_of_volume_Å3_per_solute_atom": 0.6, "solute_moment_μB": 3.8}, "structure": {"cell": {"a": 9.942, "c": 3.45}, "sites": [["Nb", "2a", 0, 0, 0], ["Nb", "8h", 0.3048, 0.3737, 0], ["Se", "8h", 0.0589, 0.2809, 0]], "relaxed_in": "r²SCAN", "starting_structure": "a calculated one from the Materials Project"}, "ground_state": {"method": "r²SCAN", "program": "dft", "energy_above_hull_meV_per_atom": 12, "magnetic_order": "none"}, "notes_on_the_results": {"notes": ["Its heat of solution on Nb2 is 0.36 eV, counted from antiferromagnetic δ-Mn (space group Im-3m, lower in r²SCAN than its usual form). That is for the growth of the host that favours the solute most, with a chemical potential, counted from the element at 0 K, of −0.05 eV for Nb, in equilibrium with solid Nb₂Se from the Materials Project and solid Nb₃Se₄ from the Materials Project. The heat would be 0.57 eV on Nb1 and 1.22 eV on Se, in the growth that favours each. At saturation the heat on Nb2 is 0.48 eV, with chemical potentials, counted from the elements at 0 K, of −0.12 eV for Mn and −0.05 eV for Nb, in equilibrium with solid Nb₂Se from the Materials Project, solid Nb₃Se₄ from the Materials Project and solid MnSe from the Materials Project. The higher the heat at saturation, the less dissolves.", "With the Mn on Nb2, relaxing moves the nearest atoms: 5 Se by 0.03 Å inwards on average; 2 Nb by 0.01 Å outwards. The Mn ends 0.05 Å off the site, and as nearest neighbours has 5 Se at 2.54 to 2.67 Å and 2 Nb at 2.93 Å. By the cell's stress and the host's bulk modulus, each atom of Mn would swell the crystal by 0.6 Å³, or 3% of a mean atom's volume. The Mn has a moment of 3.82 μB. A real solute's may fluctuate or be screened, which this calculation can't show, and its size and heat depend on it. The cell has a net moment of 3.82 μB, along the solute's. The host's largest moments, up to 0.10 μB, are on 2 Nb at 3.2 Å from the solute's site.", "On Nb1 the Mn would change the volume by −3.5 Å³, has a moment of 3.23 μB, and has 8 Nb at 2.83 Å and 4 Se at 2.91 Å. On Se it would change the volume by −2.1 Å³, has a moment of 4.00 μB, and has 6 Nb at 2.71 to 3.14 Å.", "No site between the atoms was calculated. Each cell was relaxed again after the Mn had been pushed 0.3 Å off its place, so that no symmetry could hold it. That gained no more than 0.02 eV. A lower form may still have been missed. Zero-point motion and the entropy of vibrations are left out."]}, "run_times": {"this_property": ["Choice of a supercell: 3 s on 16 vCPUs (AMD EPYC).", "r²SCAN single point (9 atoms, 768 k-points): 27 s on 4 vCPUs (Intel Xeon).", "r²SCAN single point, 8 runs: from 7 s (9 atoms, 768 k-points) to 5.1 min (54 atoms, 128 k-points, spin-polarised) on 16 vCPUs (AMD EPYC), summing to 17 min.", "r²SCAN relaxation in a fixed cell, 12 runs (54 atoms, 3×3×3 k-mesh): from 33 s (4 steps) to 5.0 min (spin-polarised, 8 steps) on 16 vCPUs (AMD EPYC), summing to 30 min.", "Together these used 12 vCPU-hours.", "Its runs, timed or not, include those on the perfect crystal, but not any shared ones behind its elements' energies and its competing phases."]}}